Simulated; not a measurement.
{"material": "amorphous SiO₂/largely crystalline HfO₂ with an oxide layer of 50% La and 50% Nb, at 10.9×10¹⁴ cations/cm²", "family": "thinner and thicker dipole layers between amorphous silica and largely crystalline hafnia", "design": {"dopant": "La", "codopant": "Nb", "share": 50, "cations": 12}, "added_cations_1e14_per_cm2": {"La": 5.44, "Nb": 5.44}, "method": "Learned potentials made this structure. NEP89 quenched the two films, and PET-MAD relaxed them, and then, with every mass set to 25 u, melted the middle of the stack at 5000 K, held it at 3200 K for 4.5 ps, cooled it to 1400 K in 9 ps and then to 100 K, and relaxed it. r²SCAN at 500 eV (PAW, Γ point, dipole correction) then relaxed it for up to 12 steps, towards 0.12 eV/Å. Atoms tagged 0 stayed where the potentials put them, and those tagged 2 moved as one body. The undoped stacks' and crystalline oxides' values were calculated beforehand in the DFT code, with the same PAW files. A threshold shift is the vacuum step of a blank, which is the same stack with a layer of HfO₂, less this stack's. The blank's layer has as many cations as this one. What HSE06 adds to the blank is taken from a blank with eight. No cell was tested for whether bonds still join the silica to the hafnia.", "check_against_measurements": "At this dose the method failed its check. With La, Al and Y, mean shifts from the blank were 0.37 V off, where predicting no shift gives 0.29, though the three came out in the measured order. From the stack with no layer, which wasn't the check's zero, they were 0.20 V off. The measured values were interpolated or scaled from other doses, and the other elements and quantities are unchecked at this one. Measured with La alone, in other stacks: −55 mV for each 10¹⁴/cm² (Suarez-Segovia et al., IEEE Electron Device Letters), and −0.35 V from a cap of unknown dose (Sato et al., VLSI Symposium 2008). No measured shift was compared for Nb.", "limits": "There is no silicon channel, gate metal or fixed charge, and the layer was put at the interface by hand. The potentials have no explicit long-range electrostatics. PET-MAD's energies favour large dipoles more than r²SCAN's do, so it probably exaggerates differences between layers. The slab's free faces can set its gap. The melt's height is fixed by an assumed volume for each oxide, which the added thickness mostly repeats.", "note": "This is one small glass. Its step scatters from glass to glass by 0.6 to 1.2 V, depending on the layer, so only the mean of many is a prediction. A state's shares are as the DFT code divides it among the atoms, and another division would give other shares.", "zero_of_the_shifts": "The blank only adds HfO₂ to HfO₂, which should shift nothing, yet its vacuum step lies 0.41 ± 0.05 V from that of the stack with no layer, for an unknown cause. So the zero of these shifts is unsure by about that much, and those from the blank were mostly more negative than the measured ones.", "threshold_shift_of_all_cells_V": {"mean": -0.447, "standard_error": 0.075, "cells": 128, "mean_from_the_stack_with_no_layer": -0.037}, "r2SCAN": {"vacuum_step_hafnia_less_silica_eV": -2.242, "slab_gap_eV": 3.774, "highest_filled_state_shares": {"O": 0.94, "Si": 0.0, "Hf": 0.02, "La": 0.02, "Nb": 0.01}, "lowest_empty_state_shares": {"O": 0.32, "Si": 0.0, "Hf": 0.05, "La": 0.03, "Nb": 0.6}, "threshold_shift_V": 0.298, "largest_force_left_eV_per_angstrom": 0.072, "dopants": {"La": {"effective_coordination_number": 6.01, "oxygen_bond_angstrom": 2.451, "share_of_its_oxygens_on_Si": 0.25, "share_of_its_oxygens_on_Hf": 0.46}, "Nb": {"effective_coordination_number": 4.51, "oxygen_bond_angstrom": 1.905, "share_of_its_oxygens_on_Si": 0.35, "share_of_its_oxygens_on_Hf": 0.23}}, "Si_O_Si_bridges": 41, "oxygens_on_one_Si": 14, "O_O_bonds": 0}, "structure_from_the_learned_potentials": {"cell_angstrom": [10.5, 10.5, 31.0], "elements": "O O O O O Si Si O O O O O O O Si O O Si O O O Si Si Si Si O O Si O O O Si O Si O O O O O O O Si O O O Si O Si O O Si Si O O Si O Si O O Si Si O O O Si O Si O O Si O Si Hf Hf Hf Hf Hf O O O O Hf O O Hf O Hf Hf Hf O O O O Hf O Hf O O O O O O O O O O O O O O O Hf Hf O Hf O Hf O O O Hf O Hf O O O O Hf O Hf O Hf Hf Hf O O O O O O O O O Hf O O O La La O O O O Nb Nb Nb O O O O Nb La O Nb La La O O O O O Nb O O O O O O O La", "tags": "111011110011111000011110100010110000011011011000010000010010110001100001212121212122212122111222111222212211211212212212111122111111212212212211111111111111111111111111111111111111", "positions_angstrom": [[0.324, 4.626, 16.453], [2.576, 7.407, 10.213], [2.294, 4.428, 9.871], [6.349, 4.383, 5.644], [6.92, 9.001, 9.091], [1.319, 5.896, 16.654], [2.775, 7.393, 11.809], [5.788, 5.462, 11.509], [3.03, 7.819, 5.996], [0.044, 4.913, 8.374], [0.058, 0.313, 9.801], [3.951, 8.459, 12.392], [7.223, 1.171, 13.324], [8.039, 5.112, 10.292], [8.334, 0.295, 12.532], [4.617, 9.996, 6.165], [5.6, 1.878, 5.65], [1.66, 4.864, 8.431], [2.139, 3.711, 7.398], [3.29, 6.075, 12.57], [7.446, 7.54, 11.253], [7.824, 3.516, 10.493], [2.5, 8.823, 9.35], [7.954, 4.515, 5.908], [6.882, 6.178, 10.581], [3.749, 8.804, 8.345], [10.024, 2.492, 7.33], [2.183, 3.877, 5.777], [6.468, 2.869, 9.887], [4.959, 3.397, 7.723], [9.48, 1.33, 11.974], [7.318, 2.767, 13.442], [3.728, 3.622, 5.348], [8.817, 10.15, 6.044], [9.662, 0.844, 5.313], [1.021, 2.878, 5.182], [1.15, 9.013, 8.343], [5.84, 3.41, 13.639], [6.251, 6.497, 9.137], [2.187, 6.271, 7.835], [7.426, 4.824, 16.881], [2.815, 3.104, 10.708], [5.723, 0.973, 8.123], [7.621, 10.222, 11.191], [8.821, 9.58, 13.424], [6.803, 7.678, 8.195], [1.872, 5.429, 5.369], [10.202, 9.527, 8.827], [5.679, 7.827, 7.026], [3.53, 3.494, 12.13], [5.149, 3.364, 6.096], [10.038, 2.383, 5.702], [9.385, 9.998, 7.545], [8.171, 4.303, 7.524], [5.798, 0.552, 6.541], [3.908, 2.263, 9.811], [9.48, 3.697, 8.272], [8.848, 3.365, 5.162], [1.456, 2.228, 10.988], [4.233, 8.568, 6.831], [7.86, 8.866, 10.402], [9.104, 2.964, 9.665], [7.244, 10.468, 6.161], [8.555, 5.945, 5.392], [9.135, 7.288, 6.111], [1.031, 0.112, 12.431], [5.267, 2.343, 8.916], [8.223, 7.359, 7.47], [0.26, 7.228, 6.289], [1.817, 6.752, 6.324], [8.934, 8.699, 5.309], [0.387, 1.021, 11.213], [0.915, 1.343, 25.402], [4.954, 4.711, 21.684], [3.509, 3.093, 24.317], [0.057, 8.331, 21.71], [8.758, 6.593, 24.294], [3.599, 1.284, 20.246], [2.393, 4.841, 24.021], [9.199, 8.352, 20.214], [7.638, 4.844, 24.009], [2.422, 3.061, 20.101], [4.88, 3.097, 25.79], [7.322, 10.087, 25.827], [6.174, 1.341, 25.413], [6.178, 9.764, 18.979], [3.51, 6.594, 24.314], [7.612, 3.312, 20.334], [8.756, 10.092, 24.293], [2.066, 3.09, 25.838], [3.179, 9.784, 18.137], [9.06, 6.559, 22.092], [2.824, 2.757, 18.132], [6.175, 4.842, 25.41], [10.124, 3.092, 25.769], [0.919, 4.84, 25.404], [9.399, 2.506, 17.39], [8.729, 1.444, 20.185], [8.664, 10.115, 18.496], [4.919, 1.349, 23.832], [4.92, 8.343, 23.83], [7.323, 6.593, 25.825], [2.065, 6.593, 25.831], [1.054, 10.183, 21.827], [7.639, 8.342, 24.006], [10.166, 1.346, 23.812], [9.01, 3.108, 22.16], [9.085, 4.763, 20.094], [10.167, 8.347, 23.814], [6.595, 5.212, 20.657], [6.206, 10.39, 21.614], [6.176, 8.34, 25.409], [8.043, 6.548, 20.245], [7.323, 3.094, 25.827], [0.918, 8.344, 25.401], [3.83, 8.575, 20.201], [3.508, 10.096, 24.313], [4.879, 10.096, 25.785], [8.902, 5.839, 14.983], [2.064, 10.093, 25.834], [4.893, 1.383, 21.775], [1.098, 6.628, 21.661], [7.734, 9.857, 20.378], [3.702, 10.09, 22.205], [10.125, 6.594, 25.768], [4.879, 6.594, 25.79], [3.934, 4.484, 19.951], [5.046, 8.481, 21.771], [1.236, 4.658, 19.95], [2.448, 10.086, 20.315], [3.67, 3.122, 22.162], [0.006, 4.808, 21.608], [8.756, 3.094, 24.294], [10.246, 1.394, 21.715], [2.391, 1.345, 24.019], [10.167, 4.841, 23.816], [9.309, 8.384, 16.243], [2.394, 8.346, 24.02], [4.917, 4.847, 23.831], [8.971, 10.102, 22.118], [10.123, 10.098, 25.767], [7.638, 1.342, 24.015], [0.395, 10.402, 17.356], [9.938, 8.391, 18.112], [6.205, 2.921, 21.728], [1.09, 8.669, 19.747], [6.779, 8.006, 20.946], [3.572, 7.571, 14.891], [0.146, 8.716, 14.294], [0.865, 1.306, 19.706], [2.835, 5.615, 17.182], [2.691, 9.93, 10.533], [4.191, 6.59, 22.071], [2.866, 10.079, 12.547], [4.852, 8.816, 18.144], [4.872, 5.103, 13.13], [4.398, 2.078, 15.762], [1.035, 2.949, 21.759], [9.363, 8.574, 9.833], [3.984, 0.985, 12.894], [3.635, 2.575, 14.101], [2.483, 1.006, 16.667], [0.695, 6.829, 17.875], [9.864, 1.095, 18.393], [7.349, 7.181, 16.138], [4.817, 3.926, 17.541], [8.332, 3.09, 14.663], [7.893, 3.382, 12.081], [5.237, 8.683, 16.301], [2.552, 9.657, 14.475], [6.414, 2.954, 18.873], [8.947, 4.317, 15.969], [1.992, 2.102, 14.595], [1.429, 6.885, 15.364], [8.273, 7.128, 18.317], [3.715, 4.449, 14.597], [1.498, 7.977, 12.572], [5.604, 6.353, 14.255], [4.934, 7.001, 18.413], [2.525, 6.552, 19.521]]}, "structure_after_r2SCAN": {"cell_angstrom": [10.5, 10.5, 31.0], "elements": "O O O O O Si Si O O O O O O O Si O O Si O O O Si Si Si Si O O Si O O O Si O Si O O O O O O O Si O O O Si O Si O O Si Si O O Si O Si O O Si Si O O O Si O Si O O Si O Si Hf Hf Hf Hf Hf O O O O Hf O O Hf O Hf Hf Hf O O O O Hf O Hf O O O O O O O O O O O O O O O Hf Hf O Hf O Hf O O O Hf O Hf O O O O Hf O Hf O Hf Hf Hf O O O O O O O O O Hf O O O La La O O O O Nb Nb Nb O O O O Nb La O Nb La La O O O O O Nb O O O O O O O La", "tags": "111011110011111000011110100010110000011011011000010000010010110001100001212121212122212122111222111222212211211212212212111122111111212212212211111111111111111111111111111111111111", "positions_angstrom": [[-0.139, 4.511, 16.463], [2.503, 7.375, 10.164], [2.263, 4.402, 9.871], [6.349, 4.383, 5.644], [6.928, 9.009, 9.058], [0.847, 5.787, 16.584], [2.585, 7.3, 11.763], [5.709, 5.524, 11.52], [3.03, 7.819, 5.996], [0.044, 4.913, 8.374], [-0.018, 0.33, 9.787], [3.73, 8.336, 12.448], [6.98, 1.16, 13.117], [7.985, 5.143, 10.322], [8.208, 0.344, 12.448], [4.617, 9.996, 6.165], [5.6, 1.878, 5.65], [1.66, 4.864, 8.431], [2.139, 3.711, 7.398], [3.063, 5.934, 12.462], [7.408, 7.579, 11.249], [7.779, 3.544, 10.494], [2.488, 8.81, 9.341], [7.954, 4.515, 5.908], [6.831, 6.212, 10.592], [3.749, 8.804, 8.345], [10.024, 2.492, 7.33], [2.183, 3.877, 5.777], [6.428, 2.883, 9.888], [4.959, 3.397, 7.723], [9.4, 1.378, 11.984], [7.11, 2.732, 13.371], [3.728, 3.622, 5.348], [8.817, 10.15, 6.044], [9.662, 0.844, 5.313], [1.021, 2.878, 5.182], [1.15, 9.013, 8.343], [5.646, 3.379, 13.606], [6.217, 6.518, 9.142], [2.187, 6.271, 7.835], [6.903, 4.767, 16.749], [2.754, 3.049, 10.664], [5.723, 0.973, 8.123], [7.633, 10.268, 11.058], [8.607, 9.639, 13.389], [6.803, 7.678, 8.195], [1.872, 5.429, 5.369], [10.202, 9.527, 8.827], [5.679, 7.827, 7.026], [3.457, 3.425, 12.093], [5.149, 3.364, 6.096], [10.038, 2.383, 5.702], [9.385, 9.998, 7.545], [8.171, 4.303, 7.524], [5.798, 0.552, 6.541], [3.866, 2.233, 9.778], [9.48, 3.697, 8.272], [8.848, 3.365, 5.162], [1.403, 2.185, 10.981], [4.233, 8.568, 6.831], [7.868, 8.869, 10.361], [9.076, 3.006, 9.681], [7.244, 10.468, 6.161], [8.555, 5.945, 5.392], [9.135, 7.288, 6.111], [0.872, 0.016, 12.378], [5.245, 2.335, 8.909], [8.223, 7.359, 7.47], [0.26, 7.228, 6.289], [1.817, 6.752, 6.324], [8.934, 8.699, 5.309], [0.292, 1.016, 11.21], [0.39, 1.248, 25.291], [4.435, 4.609, 21.568], [2.985, 2.998, 24.206], [-0.473, 8.238, 21.603], [8.233, 6.498, 24.183], [3.069, 1.187, 20.143], [1.868, 4.747, 23.91], [8.678, 8.251, 20.109], [7.114, 4.749, 23.898], [1.896, 2.967, 19.962], [4.356, 3.002, 25.679], [6.798, 9.992, 25.716], [5.65, 1.247, 25.302], [5.693, 9.64, 18.849], [2.986, 6.5, 24.203], [7.099, 3.211, 20.238], [8.231, 9.998, 24.182], [1.542, 2.996, 25.727], [2.688, 9.656, 18.021], [8.522, 6.464, 21.982], [2.309, 2.648, 18.017], [5.65, 4.748, 25.299], [9.6, 2.998, 25.658], [0.394, 4.746, 25.293], [8.855, 2.466, 17.373], [8.218, 1.342, 20.082], [8.194, 10.016, 18.384], [4.395, 1.254, 23.72], [4.396, 8.248, 23.719], [6.799, 6.498, 25.714], [1.541, 6.498, 25.72], [0.53, 10.085, 21.748], [7.114, 8.248, 23.895], [9.642, 1.252, 23.701], [8.484, 3.014, 22.058], [8.568, 4.672, 19.977], [9.643, 8.252, 23.703], [6.086, 5.114, 20.571], [5.669, 10.297, 21.459], [5.652, 8.246, 25.298], [7.52, 6.453, 20.122], [6.798, 2.999, 25.716], [0.394, 8.249, 25.29], [3.322, 8.505, 20.102], [2.983, 10.001, 24.202], [4.354, 10.001, 25.674], [8.488, 5.704, 14.894], [1.54, 9.999, 25.723], [4.363, 1.287, 21.664], [0.56, 6.528, 21.571], [7.225, 9.762, 20.25], [3.176, 9.997, 22.106], [9.601, 6.499, 25.657], [4.354, 6.5, 25.679], [3.409, 4.381, 19.85], [4.536, 8.392, 21.657], [0.712, 4.565, 19.844], [1.919, 9.999, 20.222], [3.147, 3.024, 22.067], [-0.522, 4.708, 21.491], [8.232, 2.999, 24.183], [9.731, 1.294, 21.605], [1.867, 1.25, 23.908], [9.643, 4.746, 23.705], [8.938, 8.293, 16.12], [1.87, 8.252, 23.909], [4.393, 4.753, 23.72], [8.441, 10.001, 22.014], [9.598, 10.004, 25.656], [7.114, 1.248, 23.904], [-0.066, 10.392, 17.214], [9.454, 8.295, 18.004], [5.676, 2.819, 21.618], [0.576, 8.574, 19.666], [6.266, 7.907, 20.842], [3.161, 7.296, 14.845], [-0.15, 8.592, 14.19], [0.348, 1.192, 19.635], [2.378, 5.537, 17.085], [2.64, 9.88, 10.561], [3.67, 6.495, 21.95], [2.698, 9.984, 12.586], [4.355, 8.668, 18.061], [4.681, 5.025, 13.016], [4.059, 1.991, 15.756], [0.503, 2.856, 21.651], [9.375, 8.545, 9.827], [3.797, 0.897, 12.951], [3.397, 2.538, 14.083], [2.075, 0.88, 16.522], [0.25, 6.762, 17.778], [9.373, 1.016, 18.278], [6.937, 7.115, 15.95], [4.341, 3.881, 17.447], [8.073, 2.919, 14.657], [7.777, 3.425, 12.091], [4.77, 8.48, 16.231], [2.242, 9.514, 14.482], [5.903, 2.862, 18.79], [8.49, 4.228, 15.95], [1.723, 2.072, 14.473], [0.961, 6.7, 15.247], [7.805, 7.042, 18.19], [3.503, 4.409, 14.573], [1.279, 7.837, 12.499], [5.304, 6.302, 14.192], [4.419, 6.861, 18.398], [2.03, 6.462, 19.456]]}, "run_times": ["melt and quench of 2 cells with the learned potential PET-MAD, 64 runs (180 atoms): 2,250 to 5,180 s each on 4 vCPUs (AMD EPYC, Intel Xeon).", "r²SCAN relaxation, 128 runs (180 atoms): 137 to 967 s each on 16 vCPUs (AMD EPYC, Intel Xeon).", "HSE06 single point, 4 runs (180 atoms): 591 to 1,078 s each on 16 vCPUs (AMD EPYC, Intel Xeon)."]}